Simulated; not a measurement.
{"material": "amorphous SiO₂/largely crystalline HfO₂ with an oxide layer of 50% Be and 50% Cs", "family": "dipole layers between amorphous silica and largely crystalline hafnia", "design": {"dopant": "Cs", "codopant": "Be", "share": 50}, "added_cations_1e14_per_cm2": {"Be": 3.63, "Cs": 3.63}, "method": "Learned potentials made this structure. NEP89 quenched the two films, and PET-MAD relaxed them, and then, with every mass set to 25 u, melted the middle of the stack at 5000 K, held it at 3200 K for 4.5 ps, cooled it to 1400 K in 9 ps and then to 100 K, and relaxed it. r²SCAN at 500 eV (PAW, Γ point, dipole correction) then relaxed it for up to 12 steps, towards 0.12 eV/Å. Atoms tagged 0 stayed where the potentials put them, and those tagged 2 moved as one body. The undoped stacks' and crystalline oxides' values were calculated beforehand in the DFT code, with the same PAW files. A threshold shift is the vacuum step of a blank, which is the same stack with a layer of HfO₂, less this stack's.", "check_against_measurements": "This method missed its check: for six elements, differences between mean shifts were 0.32 V off, where 0.25 was allowed and predicting no change gives 0.44. That supports a large change's direction, and not its size. The other quantities are unchecked. No measured shift was compared for Be. No measured shift was compared for Cs.", "limits": "There is no silicon channel, gate metal or fixed charge, and the layer was put at the interface by hand. The potentials have no explicit long-range electrostatics. PET-MAD's energies favour large dipoles more than r²SCAN's do, so it probably exaggerates differences between layers. The slab's free faces can set its gap. The melt's height is fixed by an assumed volume for each oxide, which the added thickness mostly repeats.", "note": "This is one small glass. Its step scatters from glass to glass by 0.6 to 1.2 V, depending on the layer, so only the mean of many is a prediction. A state's shares are as the DFT code divides it among the atoms, and another division would give other shares.", "zero_of_the_shifts": "The blank only adds HfO₂ to HfO₂, which should shift nothing, yet its vacuum step lies 0.26 ± 0.05 V from that of the stack with no layer, for an unknown cause. So the zero of these shifts is unsure by about that much, and those from the blank were mostly more negative than the measured ones.", "threshold_shift_of_all_cells_V": {"mean": -1.373, "standard_error": 0.101, "cells": 124, "mean_from_the_stack_with_no_layer": -1.105}, "r2SCAN": {"vacuum_step_hafnia_less_silica_eV": -0.732, "slab_gap_eV": 3.959, "highest_filled_state_shares": {"O": 0.9, "Si": 0.01, "Hf": 0.01, "Cs": 0.02, "Be": 0.07}, "lowest_empty_state_shares": {"O": 0.43, "Si": 0.0, "Hf": 0.53, "Cs": 0.02, "Be": 0.0}, "threshold_shift_V": -0.219, "largest_force_left_eV_per_angstrom": 0.439, "dopants": {"Be": {"effective_coordination_number": 2.87, "oxygen_bond_angstrom": 1.545, "share_of_its_oxygens_on_Si": 0.5, "share_of_its_oxygens_on_Hf": 0.4}, "Cs": {"effective_coordination_number": 6.18, "oxygen_bond_angstrom": 3.195, "share_of_its_oxygens_on_Si": 0.48, "share_of_its_oxygens_on_Hf": 0.52}}, "Si_O_Si_bridges": 44, "oxygens_on_one_Si": 8, "O_O_bonds": 0}, "structure_from_the_learned_potentials": {"cell_angstrom": [10.5, 10.5, 29.0], "elements": "O O O O Si O O Si O O O Si O O Si O O Si O O O O O O O O O O Si O Si O Si O O Si O Si O O O O Si O Si O O Si O O Si Si Si O O Si O O O O O Si Si O Si Si O Si Si Si O O O O O O O O O O Hf Hf Hf Hf Hf O Hf O O Hf Hf O O O O O O O O Hf O O O Hf Hf O Hf O O Hf Hf O Hf O O Hf O O O O O O Hf O O Hf Hf Hf O O Hf Hf Hf O Hf O O O O O O O O O Cs Cs Be O Be O O O O Cs Be Be O Cs", "tags": "01000010101100001000110010110110011101110110101010101000111111100011011021212121222121112212122222112212122111122221211112211211211122221111122111111111111111", "positions_angstrom": [[1.927, 1.31, 7.631], [6.725, 6.308, 12.168], [3.949, 4.829, 5.86], [0.362, 1.265, 5.51], [1.901, 1.433, 5.998], [4.692, 8.739, 5.376], [6.414, 4.284, 16.388], [2.369, 4.428, 5.99], [2.985, 3.096, 11.108], [0.579, 6.617, 7.434], [0.556, 6.532, 11.789], [7.672, 5.316, 16.42], [9.398, 4.539, 7.211], [5.057, 4.369, 8.061], [8.849, 8.543, 6.056], [2.846, 0.21, 5.484], [0.884, 9.148, 12.013], [0.757, 1.27, 8.748], [10.086, 7.746, 5.335], [2.122, 8.178, 5.855], [9.348, 0.287, 11.721], [8.863, 5.045, 11.428], [7.41, 8.107, 5.423], [7.438, 3.297, 8.436], [5.343, 2.651, 10.036], [5.612, 6.641, 6.67], [4.862, 7.876, 9.485], [2.427, 7.808, 10.378], [5.364, 5.053, 6.63], [0.647, 3.948, 11.904], [4.537, 2.79, 11.451], [6.166, 9.104, 7.494], [8.04, 3.655, 6.959], [1.202, 1.369, 12.079], [0.166, 5.162, 9.547], [8.857, 8.141, 9.212], [9.86, 1.13, 7.943], [0.434, 0.095, 11.424], [4.549, 1.241, 12.014], [0.809, 2.564, 9.718], [2.357, 2.89, 5.437], [8.14, 9.467, 9.794], [7.581, 5.849, 10.87], [6.804, 4.389, 6.149], [1.444, 2.734, 11.207], [1.598, 4.3, 7.446], [4.35, 9.097, 11.733], [5.981, 8.136, 6.186], [6.728, 10.459, 11.771], [1.528, 5.65, 5.235], [5.18, 10.426, 11.276], [9.491, 1.085, 6.356], [6.072, 3.77, 9.16], [8.904, 10.156, 5.904], [3.611, 9.394, 7.682], [0.962, 7.053, 5.917], [5.115, 3.927, 12.403], [10.358, 8.052, 9.798], [8.027, 6.843, 9.695], [0.844, 0.064, 9.839], [6.434, 4.931, 10.214], [8.128, 9.733, 11.401], [3.982, 7.728, 10.858], [8.875, 8.168, 7.63], [4.966, 9.235, 8.573], [0.256, 5.11, 7.949], [4.186, 6.409, 11.71], [10.439, 5.174, 11.141], [3.306, 9.262, 6.082], [0.945, 7.883, 10.964], [5.124, 10.448, 9.64], [8.444, 2.309, 6.136], [2.516, 6.616, 23.703], [2.503, 2.8, 19.962], [2.512, 1.367, 23.706], [4.321, 0.338, 18.081], [6.014, 9.056, 23.761], [9.298, 2.769, 19.329], [4.261, 1.406, 21.751], [9.501, 8.035, 19.94], [9.515, 5.245, 22.231], [4.265, 2.66, 23.335], [0.766, 7.908, 23.333], [9.798, 4.42, 18.235], [7.763, 7.909, 23.333], [0.755, 8.413, 18.165], [0.775, 7.036, 19.661], [9.54, 0.292, 20.064], [7.764, 1.409, 21.75], [0.765, 2.658, 23.334], [0.75, 1.679, 19.574], [2.515, 9.057, 23.765], [2.53, 8.071, 19.917], [0.766, 4.13, 21.945], [0.76, 1.408, 21.749], [2.515, 3.808, 23.763], [9.513, 6.613, 23.703], [7.762, 6.658, 21.748], [5.948, 5.488, 20.048], [2.578, 9.516, 18.297], [6.013, 6.615, 23.703], [9.515, 3.804, 23.756], [2.509, 0.304, 20.008], [2.517, 10.495, 22.236], [9.449, 9.494, 18.303], [6.014, 1.366, 23.706], [6.014, 5.245, 22.232], [7.708, 0.346, 18.075], [9.557, 5.489, 20.008], [7.78, 6.943, 19.647], [4.272, 1.616, 19.591], [7.764, 9.382, 21.945], [6.014, 10.495, 22.235], [9.515, 9.053, 23.756], [6.015, 3.807, 23.76], [7.736, 1.483, 19.677], [4.262, 6.656, 21.746], [7.713, 5.454, 18.134], [4.194, 8.3, 18.036], [2.517, 5.534, 20.152], [4.112, 5.612, 18.095], [4.264, 4.13, 21.946], [4.264, 7.907, 23.333], [6.019, 8.023, 19.788], [7.502, 6.705, 15.699], [7.765, 2.66, 23.334], [6.005, 9.432, 18.187], [5.715, 4.366, 18.296], [4.264, 9.38, 21.946], [0.912, 5.667, 18.1], [2.507, 4.29, 18.592], [4.244, 6.992, 19.637], [9.516, 10.495, 22.233], [0.768, 9.381, 21.947], [2.515, 5.244, 22.233], [7.764, 4.131, 21.944], [5.981, 0.294, 20.118], [6.176, 2.761, 19.422], [0.761, 0.459, 18.035], [2.18, 9.828, 16.298], [0.902, 3.151, 18.02], [9.515, 1.363, 23.706], [0.764, 6.656, 21.749], [7.848, 8.265, 18.107], [3.731, 7.77, 14.819], [3.764, 1.61, 15.335], [7.104, 7.673, 12.86], [9.824, 9.8, 16.321], [6.728, 8.057, 15.388], [6.14, 9.145, 16.292], [8.332, 8.364, 12.192], [6.384, 8.282, 13.96], [9.123, 4.585, 16.304], [7.798, 0.816, 14.891], [5.316, 5.432, 12.024], [0.749, 10.248, 16.564], [4.1, 3.089, 18.022], [10.299, 7.327, 14.809]]}, "structure_after_r2SCAN": {"cell_angstrom": [10.5, 10.5, 29.0], "elements": "O O O O Si O O Si O O O Si O O Si O O Si O O O O O O O O O O Si O Si O Si O O Si O Si O O O O Si O Si O O Si O O Si Si Si O O Si O O O O O Si Si O Si Si O Si Si Si O O O O O O O O O O Hf Hf Hf Hf Hf O Hf O O Hf Hf O O O O O O O O Hf O O O Hf Hf O Hf O O Hf Hf O Hf O O Hf O O O O O O Hf O O Hf Hf Hf O O Hf Hf Hf O Hf O O O O O O O O O Cs Cs Be O Be O O O O Cs Be Be O Cs", "tags": "01000010101100001000110010110110011101110110101010101000111111100011011021212121222121112212122222112212122111122221211112211211211122221111122111111111111111", "positions_angstrom": [[1.927, 1.31, 7.631], [6.677, 6.402, 12.182], [3.949, 4.829, 5.86], [0.362, 1.265, 5.51], [1.901, 1.433, 5.998], [4.692, 8.739, 5.376], [4.889, 3.666, 16.291], [2.369, 4.428, 5.99], [2.971, 3.208, 11.088], [0.579, 6.617, 7.434], [0.585, 6.572, 11.789], [6.125, 4.733, 16.313], [9.398, 4.539, 7.211], [5.057, 4.369, 8.061], [8.849, 8.543, 6.056], [2.846, 0.21, 5.484], [0.86, 9.209, 12.028], [0.757, 1.27, 8.748], [10.086, 7.746, 5.335], [2.122, 8.178, 5.855], [9.351, 0.377, 11.685], [8.85, 5.16, 11.48], [7.41, 8.107, 5.423], [7.438, 3.297, 8.436], [5.354, 2.72, 10.071], [5.612, 6.641, 6.67], [4.866, 7.911, 9.528], [2.432, 7.912, 10.404], [5.364, 5.053, 6.63], [0.611, 3.975, 11.886], [4.519, 2.893, 11.463], [6.166, 9.104, 7.494], [8.04, 3.655, 6.959], [1.232, 1.415, 12.058], [0.132, 5.182, 9.545], [8.862, 8.209, 9.221], [9.86, 1.13, 7.943], [0.431, 0.149, 11.42], [4.497, 1.33, 11.988], [0.812, 2.581, 9.697], [2.357, 2.89, 5.437], [8.167, 9.56, 9.77], [7.552, 5.935, 10.896], [6.804, 4.389, 6.149], [1.443, 2.786, 11.182], [1.598, 4.3, 7.446], [4.379, 9.206, 11.73], [5.981, 8.136, 6.186], [6.709, 10.634, 11.688], [1.528, 5.65, 5.235], [5.156, 10.546, 11.223], [9.491, 1.085, 6.356], [6.091, 3.81, 9.168], [8.904, 10.156, 5.904], [3.611, 9.394, 7.682], [0.962, 7.053, 5.917], [5.09, 4.039, 12.408], [10.364, 8.094, 9.804], [8.008, 6.948, 9.742], [0.862, 0.08, 9.841], [6.483, 4.992, 10.169], [8.1, 9.863, 11.376], [3.976, 7.824, 10.91], [8.875, 8.168, 7.63], [4.966, 9.235, 8.573], [0.256, 5.11, 7.949], [4.137, 6.518, 11.795], [10.423, 5.231, 11.144], [3.306, 9.262, 6.082], [0.945, 7.946, 10.985], [5.095, 10.501, 9.588], [8.444, 2.309, 6.136], [0.998, 6.029, 23.612], [0.984, 2.199, 19.875], [0.994, 0.78, 23.615], [2.826, -0.29, 17.993], [4.496, 8.47, 23.671], [7.748, 2.167, 19.198], [2.743, 0.82, 21.661], [7.971, 7.436, 19.859], [7.997, 4.658, 22.141], [2.746, 2.073, 23.245], [-0.753, 7.322, 23.243], [8.262, 3.826, 18.14], [6.245, 7.322, 23.242], [-0.762, 7.812, 18.118], [-0.739, 6.422, 19.575], [8.041, -0.296, 19.962], [6.245, 0.822, 21.66], [-0.754, 2.072, 23.244], [-0.759, 1.076, 19.474], [0.997, 8.47, 23.674], [1.036, 7.458, 19.815], [-0.752, 3.544, 21.855], [-0.758, 0.821, 21.659], [0.996, 3.221, 23.672], [7.995, 6.026, 23.613], [6.243, 6.072, 21.658], [4.421, 4.882, 19.946], [1.089, 8.888, 18.232], [4.494, 6.029, 23.613], [7.996, 3.218, 23.666], [1.009, -0.3, 19.93], [0.998, 9.908, 22.146], [7.933, 8.894, 18.234], [4.496, 0.78, 23.615], [4.496, 4.658, 22.142], [6.196, -0.272, 17.997], [8.03, 4.891, 19.906], [6.266, 6.345, 19.554], [2.761, 1.002, 19.495], [6.246, 8.795, 21.855], [4.496, 9.909, 22.145], [7.997, 8.466, 23.666], [4.497, 3.22, 23.67], [6.212, 0.881, 19.594], [2.744, 6.07, 21.656], [6.171, 4.868, 18.025], [2.717, 7.669, 17.932], [1.0, 4.93, 20.052], [2.596, 4.998, 17.983], [2.746, 3.543, 21.855], [2.746, 7.32, 23.243], [4.524, 7.427, 19.681], [5.85, 6.102, 15.587], [6.246, 2.073, 23.243], [4.509, 8.812, 18.056], [4.192, 3.746, 18.2], [2.746, 8.793, 21.856], [-0.616, 5.07, 17.996], [0.988, 3.666, 18.498], [2.747, 6.371, 19.541], [7.998, 9.908, 22.143], [-0.75, 8.794, 21.856], [0.996, 4.658, 22.142], [6.246, 3.545, 21.854], [4.465, -0.311, 20.024], [4.66, 2.149, 19.32], [-0.66, -0.136, 17.937], [0.7, 9.072, 16.22], [-0.638, 2.555, 17.952], [7.996, 0.776, 23.616], [-0.755, 6.069, 21.658], [6.354, 7.641, 17.97], [2.656, 6.628, 15.059], [2.65, 0.518, 15.152], [6.963, 7.816, 12.891], [8.359, 9.188, 16.288], [5.68, 7.694, 15.349], [4.626, 8.568, 16.126], [8.18, 8.516, 12.213], [6.285, 8.256, 14.093], [7.595, 4.03, 16.203], [6.62, 0.515, 14.939], [5.258, 5.557, 12.151], [-0.7, 9.591, 16.516], [2.582, 2.464, 17.935], [9.063, 6.702, 15.005]]}, "run_times": ["melt and quench of 2 cells with the learned potential PET-MAD, 64 runs (158 atoms): 2,095 to 4,221 s each on 4 vCPUs (AMD EPYC, Intel Xeon).", "r²SCAN relaxation, 125 runs (158 atoms): 93 to 1,151 s each on 16 vCPUs (AMD EPYC, Intel Xeon).", "HSE06 single point, 4 runs (158 atoms): 336 to 896 s each on 16 vCPUs (AMD EPYC, Intel Xeon)."]}